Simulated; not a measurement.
{"formula": "BaSn2S3", "space_group": "P2_1/m", "property": "electric field gradients and quadrupole couplings", "method": {"name": "r²SCAN+rVV10", "program": "dft", "known_error": "In our tests on 74 crystals, 83 quadrupole couplings of various elements lay typically 10% from the measured ones, and within 25% four times in five, though small ones can be far off."}, "notes": ["The gradients are for atoms at rest. Vzz is the tensor's principal value of largest size. A coupling is the size of eQVzz/h, for the isotope's tabulated quadrupole moment Q (Stone, IAEA, INDC(NDS)-0833, 2021). A site's number counts its element's sites in the structure's order.", "Spin–orbit coupling is left out, which can move the gradients at and beside Sn. In our tests it moved some heavy elements' by next to nothing, and Bi's in Bi₂Se₃ by over half.", "The remaining notes are on the crystal's structure and ground state.", "The gap in r²SCAN+rVV10 is typically 20 to 30% too narrow, by our tests."], "caution": "Some of these results are doubtful; see the notes after them.", "structure": {"cell": {"a": 6.162, "b": 13.522, "c": 11.844, "beta": 100.9}, "sites": [["Ba", "2e", 0.1207, 0.25, 0.476], ["Ba", "4f", 0.2067, 0.0782, 0.871], ["Sn", "2e", 0.6169, 0.25, 0.7933], ["Sn", "2e", 0.8427, 0.25, 0.1009], ["Sn", "4f", 0.2212, 0.5511, 0.4488], ["Sn", "4f", 0.4547, 0.1142, 0.2266], ["S", "2e", 0.2484, 0.25, 0.0701], ["S", "2e", 0.5725, 0.25, 0.3785], ["S", "2e", 0.9597, 0.25, 0.7174], ["S", "4f", 0.0876, 0.0792, 0.2897], ["S", "4f", 0.2576, 0.6069, 0.0505], ["S", "4f", 0.408, 0.0714, 0.6138]], "relaxed_in": "r²SCAN+rVV10", "starting_structure": "a measured one from the Crystallography Open Database"}, "values": {"sites": {"Ba1": {"Vzz_1e21_V_per_m2": -2.41, "asymmetry": 0.96, "isotope": "137Ba", "quadrupole_coupling_size_MHz": 13.7, "highest_NQR_line_MHz": 7.86}, "Ba2": {"Vzz_1e21_V_per_m2": 4.68, "asymmetry": 0.96, "isotope": "137Ba", "quadrupole_coupling_size_MHz": 26.7, "highest_NQR_line_MHz": 15.2}, "Sn1": {"Vzz_1e21_V_per_m2": -25.0, "asymmetry": 0.13}, "Sn2": {"Vzz_1e21_V_per_m2": -14.4, "asymmetry": 0.14}, "Sn3": {"Vzz_1e21_V_per_m2": -18.0, "asymmetry": 0.21}, "Sn4": {"Vzz_1e21_V_per_m2": -19.4, "asymmetry": 0.71}, "S1": {"Vzz_1e21_V_per_m2": 3.98, "asymmetry": 0.12, "Vzz_axis": "at 28° to its shortest bond (to Sn)", "isotope": "33S", "quadrupole_coupling_size_MHz": 6.67, "highest_NQR_line_MHz": 3.34}, "S2": {"Vzz_1e21_V_per_m2": -10.5, "asymmetry": 0.18, "Vzz_axis": "at 88° to its shortest bond (to Sn)", "isotope": "33S", "quadrupole_coupling_size_MHz": 17.6, "highest_NQR_line_MHz": 8.86}, "S3": {"Vzz_1e21_V_per_m2": 8.29, "asymmetry": 0.19, "Vzz_axis": "towards a neighbouring Sn", "isotope": "33S", "quadrupole_coupling_size_MHz": 13.9, "highest_NQR_line_MHz": 6.99}, "S4": {"Vzz_1e21_V_per_m2": -8.25, "asymmetry": 0.48, "Vzz_axis": "at 88° to its shortest bond (to Sn)", "isotope": "33S", "quadrupole_coupling_size_MHz": 13.8, "highest_NQR_line_MHz": 7.18}, "S5": {"Vzz_1e21_V_per_m2": -7.43, "asymmetry": 0.33, "Vzz_axis": "at 87° to its shortest bond (to Sn)", "isotope": "33S", "quadrupole_coupling_size_MHz": 12.5, "highest_NQR_line_MHz": 6.35}, "S6": {"Vzz_1e21_V_per_m2": -6.6, "asymmetry": 0.23, "Vzz_axis": "at 90° to its shortest bond (to Sn)", "isotope": "33S", "quadrupole_coupling_size_MHz": 11.1, "highest_NQR_line_MHz": 5.59}}}, "ground_state": {"method": "r²SCAN+rVV10", "program": "dft", "energy_above_hull_meV_per_atom": 0, "magnetic_order": "none"}, "notes_on_the_results": {"notes": ["By Löwdin's projections, S2's p orbital along the axis of Vzz holds 1.74 electrons, and the two across it 1.47 each on average; S3's p orbital along the axis of Vzz holds 1.41 electrons, and the two across it 1.66 each on average; S4's p orbital along the axis of Vzz holds 1.71 electrons, and the two across it 1.49 each on average. These counts move charge from anions to cations, so they compare only between sites with like neighbours, and to about 0.03 electron. In our tests such counts followed large changes of a gradient, but not always those of about 10%.", "Where the asymmetry is near 1, Vzz's sign and axis say little.", "The remaining notes are on the crystal's structure and ground state.", "Learned potentials relaxed some other structures of this formula and put them higher, and DFT didn't calculate them, so one may still be lower."]}, "run_times": {"this_property": ["r²SCAN+rVV10 single point with electric field gradients (36 atoms, 54 k-points): 33 s on 16 vCPUs (AMD EPYC).", "r²SCAN+rVV10 single point (36 atoms, 54 k-points): 43 s on 16 vCPUs (AMD EPYC).", "Together these used 20 vCPU-minutes."]}}